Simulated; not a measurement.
{"formula": "NiV2S4", "space_group": "Fd-3m", "property": "magnetocrystalline anisotropy and orbital moments", "method": {"name": "r²SCAN with spin–orbit coupling, by second variation with a local stand-in for r²SCAN's exchange–correlation kernel in the spins' response", "program": "dft", "known_error": "We haven't tested its orbital moments against measurements."}, "notes": ["In the calculated order, spins are parallel out to 3.46 Å, and opposed in all of the Ni–V pairs at 4.05 Å and in none of the Ni–Ni pairs at 4.23 Å. The real crystal's pattern can be another.", "Orbital moments are means over a site's atoms, within atomic spheres, in second variation, and positive where parallel to the atom's spin.", "The finest k-mesh has 216 points, with 133 empty bands and a smearing of 0.1 eV.", "The remaining notes are on the crystal's structure and ground state.", "Without a U, r²SCAN can turn an insulating sulfide or selenide with moments into a metal, as r²SCAN did GaV₄S₈ in our tests, though most such metals had no gap in HSE06 either.", "r²SCAN can give a metal moments that are too large, or that the real one lacks, and can choose the wrong order."], "caution": "The crystal's structure or ground state is in some doubt; see the notes after the results.", "structure": {"origin_choice": 2, "cell": {"a": 9.775}, "sites": [["Ni", "8a", 0.125, 0.125, 0.125], ["V", "16d", 0.5, 0.5, 0.5], ["S", "32e", 0.254, 0.254, 0.254]], "relaxed_in": "r²SCAN", "starting_structure": "a calculated one from the Alexandria database"}, "values": {"anisotropy_constant_MJ_per_m3": null, "spin_magnetisation_T": 0.2, "orbital_moments_μB": {"spins along a": {"Ni": 0.08, "V": -0.032}}}, "ground_state": {"method": "r²SCAN", "program": "dft", "energy_above_hull_meV_per_atom": 35, "magnetic_order": "ferrimagnetic"}, "notes_on_the_results": {"notes": ["Spin–orbit coupling is added to the collinear state by second variation. In r²SCAN the spin moments within atomic spheres are Ni −0.95, V 1.51, S −0.11 μB.", "The crystal and its order are cubic, so to second order in the coupling no direction is favoured. The fourth-order constant that is left isn't calculated. In a metal it is usually some hundredths of a MJ/m³, but can be much more where an atom has a large orbital moment.", "The remaining notes are on the crystal's structure and ground state.", "Another structure of this formula, one from the Materials Project in space group C2/m, lies 26 meV per atom below the crystal."]}, "run_times": {"this_property": ["r²SCAN single point with force-theorem magnetic anisotropy (14 atoms, 6×6×6 k-mesh, spin-polarised): 41 s on 4 vCPUs (AMD EPYC)."]}}